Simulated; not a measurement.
{"formula": "Sc4Ag3Ga", "space_group": "P4/mmm", "property": "plasma frequency and Fermi velocity", "method": {"name": "r²SCAN", "program": "The DFT code and BoltzTraP2 26.3.1", "known_error": "In our tests on 28 metals, its plasma frequencies missed the measured ones by 13% in the median and were mostly too high, most of all in the magnets Fe and FeSn, at 1.7 and 2.6 times the measured."}, "notes": ["BoltzTraP2 interpolated the bands from 330 irreducible k-points. The sums over the Fermi surface are at 300 K, without spin–orbit coupling. The plasma frequency is Drude's, unscreened. All electrons are taken to have one mean free path λ, which isn't calculated. Correlations that make electrons heavier are left out."], "values": {"plasma_frequency_eV": 4.04, "rms_fermi_velocity_1e5_m_per_s": 4.26, "resistivity_times_mean_free_path_1e-16_ohm_m2": 13.6, "lowest_plasma_frequency_eV": 3.22, "highest_plasma_frequency_eV": 4.39, "resistivity_times_mean_free_path_along_best_axis_1e-16_ohm_m2": 11.8, "resistivity_times_mean_free_path_along_worst_axis_1e-16_ohm_m2": 19.5}, "structure": {"cell": {"a": 3.401, "c": 13.569}, "sites": [["Sc", "2g", 0, 0, 0.1263], ["Sc", "2g", 0, 0, 0.379], ["Ag", "1c", 0.5, 0.5, 0], ["Ag", "2h", 0.5, 0.5, 0.2539], ["Ga", "1d", 0.5, 0.5, 0.5]], "relaxed_in": "r²SCAN", "starting_structure": "a calculated one from the Alexandria database"}, "ground_state": {"method": "r²SCAN", "program": "dft", "energy_above_hull_meV_per_atom": 19, "magnetic_order": "none"}, "notes_on_the_results": {"notes": ["The plasma frequency is 4.39 eV in the ab plane and 3.22 along c, with a root mean square of 4.04. On their own k-mesh, these sums have 0.68 states per eV and atom at the Fermi level.", "The resistivity times λ is 11.8 × 10⁻¹⁶ Ω m² in the ab plane and 19.5 along c, with a harmonic mean of 13.6."]}, "run_times": {"this_property": ["r²SCAN single point with band energies, 2 runs (8 atoms, 256 k-points): 14 s (bands at 63 k-points) and 23 s (bands at 144 k-points) on 4 vCPUs (AMD EPYC).", "r²SCAN single point with band energies, 3 runs (8 atoms, 256 k-points): from 11 s to 13 s (both of those: bands at 320 k-points) on 16 vCPUs (AMD EPYC), summing to 37 s.", "BoltzTraP2, band interpolation and Boltzmann transport, 3 runs (8 atoms, 8 bands): from 6 s (63 irreducible k-points) to 7 s (330 irreducible k-points) on 4 vCPUs (AMD EPYC), summing to 20 s.", "Together these used 14 vCPU-minutes."]}}